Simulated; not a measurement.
{"formula": "TiGeO4", "space_group": "Cmmm", "property": "band gap", "method": {"name": "HSE06, without phonons or spin–orbit coupling, but for the values that name the coupling", "program": "dft", "known_error": "In our tests on 25 oxides of early transition metals to which it gave 2 to 4 eV, HSE06 missed the measured gap, mostly an edge of absorption, by 0.4 eV on average, and was usually too wide."}, "structure": {"cell": {"a": 6.384, "b": 6.42, "c": 2.894}, "sites": [["Ti", "2a", 0, 0, 0], ["Ge", "2c", 0.5, 0, 0.5], ["O", "4h", 0.2001, 0, 0.5], ["O", "4i", 0, 0.3099, 0]], "relaxed_in": "r²SCAN", "starting_structure": "a calculated one, made by putting other elements into a structure from the Materials Project or the Crystallography Open Database and relaxing it with the learned potential PET-OMat"}, "values": {"band_gap_eV": 2.9, "gap_type": "direct", "valence_top_at": "Γ", "conduction_bottom_at": "Γ", "least_direct_gap_eV": 2.9, "band_gap_with_spin_orbit_eV": 2.9}, "ground_state": {"method": "r²SCAN", "program": "dft", "energy_above_hull_meV_per_atom": 15, "band_gap_eV": 1.71, "magnetic_order": "none"}, "notes_on_the_results": {"notes": ["Spin–orbit coupling doesn't change the gap in r²SCAN on this structure, and so is taken not to change HSE06's."]}, "run_times": {"this_property": ["HSE06 single point with band energies (6 atoms, 200 k-points, bands at 1 k-point): 18 s on 16 vCPUs (AMD EPYC).", "r²SCAN+SOC single point with band energies (6 atoms, 144 k-points, with a search for the band edges): 12 s on 16 vCPUs (AMD EPYC).", "Together these used 8.0 vCPU-minutes.", "Of these, the runs added for a study of the band edges with spin–orbit coupling used 3.2 vCPU-minutes."]}}